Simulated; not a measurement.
{"formula": "LiCdPO4", "space_group": "Pna2_1", "property": "spin–orbit splittings at the band edges", "method": {"name": "r²SCAN with spin–orbit coupling", "program": "dft", "known_error": "In our tests on 11 semiconductors with no atom heavier than tellurium, r²SCAN's split-off energies were typically 5% under the measured ones (in Carrier and Wei, arXiv:cond-mat/0403409), while its gaps are usually too narrow, and its spin splittings have had only one test against measurement (Sakano et al., arXiv:1205.3005)."}, "notes": ["The bands, and so the gap, were made self-consistent with spin–orbit coupling, with no atom moved.", "Coordinates of k are in the reciprocal axes of the conventional cell.", "The remaining notes are on the crystal's structure and ground state.", "The gap in r²SCAN is typically 20 to 30% too narrow, by our tests."], "values": {"r²SCAN_gap_without_the_coupling_eV": 4.07, "r²SCAN_gap_with_the_coupling_eV": 4.07, "valence_top_at": "zone-boundary point k = (0, 0.5, 0.5)", "conduction_bottom_at": "Γ", "valence_spin_splitting_meV": 0, "conduction_spin_splitting_meV": 0, "conduction_spin_splitting_coefficient_α_eV_Å": "under 0.05"}, "structure": {"cell": {"a": 10.711, "b": 4.8, "c": 6.305}, "sites": [["Li", "4a", 0.0066, 0.0278, 0], ["Cd", "4a", 0.2166, 0.5489, 0.2638], ["P", "4a", 0.0874, 0.6082, 0.7682], ["O", "4a", 0.0462, 0.2706, 0.2658], ["O", "4a", 0.0917, 0.291, 0.7742], ["O", "4a", 0.1541, 0.7445, 0.9621], ["O", "4a", 0.1542, 0.7349, 0.5707]], "relaxed_in": "r²SCAN", "starting_structure": "a measured one from the Crystallography Open Database"}, "ground_state": {"method": "r²SCAN", "program": "dft", "energy_above_hull_meV_per_atom": 0, "magnetic_order": "none"}, "notes_on_the_results": {"notes": ["Without the coupling, neither edge is a threefold level that lies clear of the other bands, so no split-off energy is given.", "Spins at the valence edge: the band's two branches lie within 1 meV of each other. At the zone-boundary point k = (0, 0.5, 0.5) the level is fourfold, or nearly, so no one linear coefficient describes it.", "Spins at the conduction edge: the band's two branches lie within 1 meV of each other. Near Γ they have no splitting that is linear in k, or one with a coefficient under 0.05 eV Å."]}, "run_times": {"this_property": ["r²SCAN+SOC single point with band energies (28 atoms, 36 k-points, with a search for the band edges over many further k-points): 1.8 min on 16 vCPUs (AMD EPYC)."]}}